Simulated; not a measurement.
{"formula": "BaCa3(CO3)4", "space_group": "R32", "property": "phonon spectrum", "method": {"name": "harmonic phonons by finite displacements in r²SCAN", "program": "Our DFT code for the forces and phonopy 4.13 for the interpolation, with our own scripts for the force constants and sums", "known_error": "In our tests of r²SCAN, 11 of 136 crystals with a measured structure had an imaginary mode, and in 7 crystals whose lowest mode was at 20i to 73i cm⁻¹, VASP's lay within 9 cm⁻¹ of it."}, "notes": ["The force constants are from frozen waves at 4 distinct wavevectors, on a superlattice that is at least 13 Å across.", "The LO–TO splitting is from Born charges and ε∞ found by perturbation theory in our DFT code with r²SCAN.", "The optical frequencies at Γ are without the shift of the longitudinal modes.", "The zone's boundary is listed only where a wave doubles the cell.", "The dispersion's lines are in the reciprocal axes of the conventional cell, and run from Γ up to the wave that doubles the primitive cell. A point with * is interpolated, which is least sure for the lowest branches, and can make a real mode imaginary. At ζ = 0 the longitudinal modes have their shift for that direction.", "A negative frequency is an imaginary one.", "Wavevectors q are in the reciprocal axes of the conventional cell. After ≡ comes the shortest equivalent one.", "The remaining notes are on the crystal's structure and ground state.", "The gap in r²SCAN is typically 20 to 30% too narrow, by our tests."], "caution": "Some of these results are doubtful; see the notes after them.", "values": {"has_imaginary_modes": true, "most_imaginary_frequency_cm-1": -44, "most_imaginary_at": "Γ", "highest_frequency_cm-1": 1577, "optical_frequencies_at_gamma_cm-1": [-44, 25, 25, 88, 88, 97, 97, 100, 100, 120, 133, 157, 157, 165, 173, 173, 191, 191, 215, 215, 220, 225, 253, 253, 265, 283, 283, 297, 297, 301, 319, 319, 333, 688, 688, 697, 697, 699, 704, 712, 712, 855, 862, 862, 865, 1093, 1104, 1104, 1107, 1407, 1407, 1429, 1429, 1432, 1475, 1483, 1483], "highest_longitudinal_frequency_at_gamma_cm-1": 1577, "frequencies_at_zone_boundary_cm-1": {"q = (0, 1/2, 1) ≡ (1/2, 1/2, 0)": [-38, 13, 69, 80, 85, 96, 98, 103, 112, 114, 131, 142, 148, 149, 168, 170, 175, 180, 192, 209, 217, 227, 237, 238, 243, 245, 264, 265, 274, 276, 280, 300, 305, 308, 312, 339, 690, 690, 693, 693, 697, 707, 710, 710, 855, 861, 864, 866, 1094, 1104, 1104, 1106, 1402, 1403, 1416, 1445, 1467, 1485, 1494, 1568], "q = (1/2, 0, 1/2)": [-20, 18, 56, 62, 67, 76, 81, 101, 104, 115, 126, 130, 139, 147, 153, 166, 167, 172, 179, 195, 197, 217, 222, 238, 242, 248, 252, 271, 273, 289, 300, 301, 305, 312, 330, 341, 688, 692, 693, 697, 697, 706, 710, 712, 859, 859, 863, 867, 1093, 1104, 1105, 1105, 1411, 1422, 1426, 1442, 1442, 1484, 1498, 1522], "q = (0, 0, 3/2) ≡ (0, 1, 1/2)": [47, 47, 70, 72, 80, 80, 97, 97, 135, 135, 144, 145, 155, 155, 169, 186, 186, 193, 193, 217, 231, 239, 239, 240, 248, 248, 270, 270, 270, 278, 278, 279, 300, 308, 322, 322, 688, 688, 691, 696, 696, 706, 709, 709, 858, 858, 863, 866, 1094, 1104, 1105, 1105, 1391, 1402, 1402, 1446, 1446, 1531, 1531, 1539]}, "dispersion_cm-1": {"(ζ, 0, 0)": {"ζ = 0": [-44, 0, 0, 0, 25, 32, 88, 88, 97, 97, 100, 100, 120, 133, 157, 165, 166, 173, 173, 191, 202, 215, 220, 222, 225, 253, 253, 265, 283, 290, 297, 301, 311, 319, 333, 378, 688, 688, 697, 697, 699, 704, 712, 713, 855, 862, 862, 865, 1093, 1104, 1104, 1107, 1407, 1428, 1429, 1432, 1452, 1475, 1483, 1577], "ζ = 3/4*": [-39, 44, 67, 70, 73, 88, 97, 112, 117, 127, 128, 145, 150, 160, 163, 171, 175, 187, 193, 199, 216, 218, 226, 231, 241, 249, 255, 271, 273, 279, 285, 289, 305, 312, 324, 341, 685, 690, 692, 695, 698, 707, 709, 712, 855, 861, 863, 867, 1094, 1104, 1104, 1106, 1403, 1406, 1410, 1446, 1457, 1483, 1516, 1558], "ζ = 3/2": [-38, 13, 69, 80, 85, 96, 98, 103, 112, 114, 131, 142, 148, 149, 168, 170, 175, 180, 192, 209, 217, 227, 237, 238, 243, 245, 264, 265, 274, 276, 280, 300, 305, 308, 312, 339, 690, 690, 693, 693, 697, 707, 710, 710, 855, 861, 864, 866, 1094, 1104, 1104, 1106, 1402, 1403, 1416, 1445, 1467, 1485, 1494, 1568]}, "(ζ, ζ, 0)": {"ζ = 0": [-44, 0, 0, 0, 25, 32, 88, 88, 97, 97, 100, 100, 120, 133, 157, 165, 166, 173, 173, 191, 202, 215, 220, 222, 225, 253, 253, 265, 283, 290, 297, 301, 311, 319, 333, 378, 688, 688, 697, 697, 699, 704, 712, 713, 855, 862, 862, 865, 1093, 1104, 1104, 1107, 1407, 1428, 1429, 1432, 1452, 1475, 1483, 1577], "ζ = 1/3*": [-37, 7, 56, 71, 75, 92, 99, 106, 110, 116, 123, 132, 142, 154, 155, 168, 173, 183, 187, 205, 210, 213, 226, 235, 241, 244, 257, 268, 273, 279, 288, 301, 307, 312, 331, 341, 689, 691, 693, 694, 697, 707, 710, 711, 855, 861, 863, 866, 1093, 1103, 1104, 1107, 1404, 1409, 1418, 1443, 1470, 1477, 1492, 1570], "ζ = 1/2": [-38, 13, 69, 80, 85, 96, 98, 103, 112, 114, 131, 142, 148, 149, 168, 170, 175, 180, 192, 209, 217, 227, 237, 238, 243, 245, 264, 265, 274, 276, 280, 300, 305, 308, 312, 339, 690, 690, 693, 693, 697, 707, 710, 710, 855, 861, 864, 866, 1094, 1104, 1104, 1106, 1402, 1403, 1416, 1445, 1467, 1485, 1494, 1568]}, "(0, 0, ζ)": {"ζ = 0": [-26, 0, 0, 0, 25, 25, 88, 88, 97, 97, 100, 107, 127, 134, 157, 157, 165, 173, 173, 191, 191, 215, 215, 220, 230, 253, 253, 272, 283, 283, 297, 297, 319, 319, 333, 387, 688, 688, 697, 697, 699, 704, 712, 712, 861, 862, 862, 872, 1093, 1104, 1104, 1107, 1407, 1407, 1429, 1429, 1432, 1476, 1483, 1483], "ζ = 3/4*": [-34, 49, 64, 71, 72, 83, 86, 111, 115, 127, 128, 133, 140, 161, 162, 166, 172, 187, 188, 195, 195, 208, 217, 228, 241, 243, 249, 271, 277, 283, 288, 303, 308, 309, 316, 361, 685, 690, 694, 696, 698, 707, 711, 713, 856, 862, 862, 870, 1094, 1104, 1105, 1105, 1406, 1407, 1412, 1447, 1454, 1469, 1517, 1531], "ζ = 1*": [-43, 58, 63, 71, 78, 82, 103, 117, 117, 127, 132, 148, 152, 160, 164, 171, 184, 194, 202, 203, 212, 216, 228, 230, 239, 244, 257, 270, 274, 280, 283, 294, 302, 310, 314, 346, 684, 690, 692, 695, 698, 707, 710, 711, 855, 861, 863, 868, 1094, 1104, 1105, 1105, 1402, 1403, 1408, 1449, 1452, 1486, 1531, 1546], "ζ = 3/2": [47, 47, 70, 72, 80, 80, 97, 97, 135, 135, 144, 145, 155, 155, 169, 186, 186, 193, 193, 217, 231, 239, 239, 240, 248, 248, 270, 270, 270, 278, 278, 279, 300, 308, 322, 322, 688, 688, 691, 696, 696, 706, 709, 709, 858, 858, 863, 866, 1094, 1104, 1105, 1105, 1391, 1402, 1402, 1446, 1446, 1531, 1531, 1539]}}, "density_of_states": {"bin_width_cm-1": 100, "percent_of_modes": [11, 21, 20, 7, 0, 0, 8, 5, 7, 0, 2, 5, 0, 0, 10, 3], "percent_imaginary": 1.4}, "mean_frequency_cm-1": null, "zero_point_energy_meV_per_atom": null, "vibrational_entropy_J_per_K_mol_atoms": null, "isochoric_heat_capacity_J_per_K_mol_atoms": null}, "structure": {"cell": {"a": 10.248, "c": 8.893}, "sites": [["Ba", "3a", 0, 0, 0], ["Ca", "9d", 0.5388, 0, 0], ["C", "3b", 0, 0, 0.5], ["C", "9e", 0.4599, 0, 0.5], ["O", "9e", 0.5864, 0, 0.5], ["O", "9e", 0.8742, 0, 0.5], ["O", "18f", 0.003, 0.2089, 0.8165]], "relaxed_in": "r²SCAN", "starting_structure": "a calculated one from the Alexandria database"}, "ground_state": {"method": "r²SCAN", "program": "our DFT code", "energy_above_hull_meV_per_atom": 21, "magnetic_order": "none"}, "notes_on_the_results": {"notes": ["There are imaginary modes at 3 of the 4 wavevectors that were calculated. The lowest calculated mode is 44i cm⁻¹ at Γ. It has 54% of its kinetic energy on O, 32% on Ba and 11% on Ca. O moves furthest. So the crystal would distort at 0 K, unless zero-point motion prevents it. Heat can make such a structure stable, which harmonic phonons can't show.", "The sums over the modes don't count as values, since they need every mode to be real. With every imaginary mode, which is 1.4% of all, taken as a real one of the same size, the sums over the zone give a mean frequency of 530 cm⁻¹, a zero-point energy of 98.6 meV per atom, and at 298 K an entropy of 20.4 and a heat capacity of 16.1 J/(K·mol of atoms). The lowest gap in the spectrum runs from 387 to 684 cm⁻¹."]}, "run_times": {"this_property": ["Our DFT code, r²SCAN single point (20 atoms, 4×4×4 k-mesh): 13 s on 4 vCPUs (AMD EPYC).", "Our DFT code, r²SCAN single point, 101 runs: from 7 s (20 atoms, 4×4×4 k-mesh) to 21 s (40 atoms, 32 k-points) on 16 vCPUs (AMD EPYC), summing to 26 min.", "Our DFT code, r²SCAN DFPT permittivity and Born charges with their ground state (20 atoms, 54 k-points, further k-points of its own for the field's response): 14 s on 16 vCPUs (AMD EPYC).", "phonopy, phonon spectrum and thermal properties from given force constants (20 atoms): 4 s on 4 vCPUs (AMD EPYC).", "phonopy, phonon density of states from given force constants (20 atoms): 2 s on 4 vCPUs (AMD EPYC).", "phonopy, phonon dispersion from given force constants (20 atoms): 1 s on 4 vCPUs (AMD EPYC).", "Together these used 7.0 vCPU-hours."]}}